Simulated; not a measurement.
{"title": "Co-reactant's ligand exchange, on hydroxylated rutile SnO₂(110), with 4.7 terminal OH and 4.7 bridging OH per nm²: first InCl₃ monomer binds at O–H and loses Cl as HCl; and in this step H₂O replaces the grafted group's Cl with OH, releasing HCl", "sort": "co-reactant's ligand exchange", "process": "Steps of this sort occur in a co-reactant's half-cycle of atomic layer deposition. These molecules and this surface are one of many combinations that were calculated for comparison, and need not be a working process.", "equation": "O–InCl₂* + H₂O → O–InCl(OH)* + HCl", "notation": "A star marks what is bound to the surface. The atoms before a grafted atom count the surface's hydrogens that its ligands have taken, and it may be bonded to more.", "surface": "hydroxylated rutile SnO₂(110), with 4.7 terminal OH and 4.7 bridging OH per nm², carrying the product of O–H* + InCl₃ → O–InCl₂* + HCl. Its In atom is bonded to one O and one OH of the face's own", "molecules": ["InCl₃, indium trichloride", "H₂O, water", "HCl, hydrogen chloride"], "series": [{"series": "on several surfaces: first InCl₃ monomer binds at X–H and loses Cl as HCl; and in this step H₂O replaces the grafted group's Cl with OH, releasing HCl", "what_changes": "the surface", "here": "hydroxylated rutile SnO₂(110), with 4.7 terminal OH and 4.7 bridging OH per nm²"}, {"series": "on hydroxylated rutile SnO₂(110), with 4.7 terminal OH and 4.7 bridging OH per nm²: first MCl₃ binds at O–H and loses Cl as HCl; and in this step H₂O replaces the grafted group's Cl with OH, releasing HCl", "what_changes": "the central atom M", "here": "In"}, {"series": "on hydroxylated rutile SnO₂(110), with 4.7 terminal OH and 4.7 bridging OH per nm²: first InL₃ binds at O–H and loses L as HL; and in this step H₂O replaces the grafted group's L with OH, releasing HL", "what_changes": "the ligand L", "here": "Cl"}], "method": {"slab": "The slab was cut from the bulk crystal, with 4 trilayers, of which the lowest 2 are held. Water was split on it, at places that were sought with the learned potential PET-MAD and ranked in r²SCAN+rVV10. Its back has the same ending, which is held too. The cell has r²SCAN+rVV10's own lattice constants. Binding on this face changes with the number of layers. On the bare slab, split water is bound about 0.1 eV (6%) more weakly than with five or six. For this record DFT relaxed all but the 90 held atoms of the slab's 182 (InSn₄₈H₂₃O₁₀₈Cl₂), in a periodic cell of 11.71 by 11.71 Å at 70° (1.29 nm²) that is 30 Å high.", "dft": "Plane-wave PAW DFT in our DFT code, with a cutoff of 540 eV (around which the plane waves fade out), the Γ point alone, Gaussian smearing of 0.01 eV and a dipole correction. Each gas is one molecule in a box, at the same cutoff. Structures were converged on r²SCAN+rVV10's own forces, to 0.03 eV/Å unless a doubt says otherwise, by our optimiser, in which a learned potential only chooses the next point. Each energy is then a single point with a search for lower electronic states, magnetic ones included. The values in HSE06-D3(BJ), rev-vdW-DF2, RPBE and ωB97M-V are such single points on r²SCAN+rVV10's structures, and not those methods' own minima or saddles. RPBE has no dispersion term, so can put a state that dispersion binds, as it does a large adsorbed molecule, far too high.", "search": "Paths were searched with the potential PET-MAD (PET-MAD-S 1.6, learned from r²SCAN without spin), with D3(BJ) added. From 8 choices of reacting atoms it relaxed 216 poses with the bonds half made, tried to climb from 35 of them to saddles, and drove the bonds from 20 other starts, and found 11 paths, repeats included. The choices were of these sorts: at the grafted In, with the molecule's hydrogen going straight to the Cl; at the grafted In, with the molecule's proton passed on by an OH bonded to two Sn; at the grafted In, with the molecule's proton passed on by an OH bonded to one Sn; at the grafted In, with the molecule's proton passed on by an OH bonded to one In and one Sn. A second learned potential made 166 further searches for saddles and relaxed 200 poses of the adsorbed gas. The path that is given began as the second potential's proposal. 4 of the lowest paths were then tried in DFT. The record gives one that runs downhill from the gas if there is one, and otherwise the lowest, preferring those without side reactions. Each saddle has a negative curvature in DFT, and was followed down on both sides. A lower path, or another reaction altogether, may exist. Any barrier between the gas and the path's start wasn't searched for in DFT.", "zero_point_terms": "They are harmonic, from the vibrations of 11 atoms at and around the reacting bonds, with all the others held. Each is for r²SCAN+rVV10's own states, and needn't suit a method whose value is between others.", "warnings": "The optimiser's points go through the program's interface for dynamics, which can warn of a trajectory's energy whenever the search jumps to an unrelated structure. A real change of electronic state at a given structure shows against its single point, and is then listed as a doubt."}, "known_errors": ["This sort of step missed our check against measurements. Against 4 measured apparent activation energies, of silanes with silica's OH and of water with Al–CH₃, with zero-point terms added, r²SCAN+rVV10 was off by 0.27 eV on average (31% of their mean size), and too low in 2. On the same structures the error was 0.26 eV (30%) in HSE06-D3(BJ), 0.28 eV (33%) in rev-vdW-DF2, 0.48 eV (56%) in RPBE. Of 5 differences over 0.3 eV between those cases, r²SCAN+rVV10 had the right sign in 3, and was off by 0.45 eV (55%) on average. One reference was measured in supercritical CO₂, and one is our slope through two measured rates. No barrier of a metal precursor, or on a nitride, was checked. As a rough test of energies, one molecule's ligand exchanges in r²SCAN+rVV10 released this share of a whole cycle's measured heat, which includes the film's condensation: 72% for Al₂O₃.", "In 97 random steps of this kind, searched with one potential, a second search with twice the tries found a path more than 0.1 eV lower, or one with no barrier, in 16, where barriers averaged 0.9 eV. Three slower ones hadn't ended, and neither search can find a mechanism that wasn't among its routes.", "On our structures, mostly of non-metals, VASP's single points repeated 133 of r²SCAN+rVV10's barriers to 0.008 eV on average (1% of their mean size), and 159 reaction energies to 0.012 eV (1%). A finer k-mesh moved such values by under 0.01 eV on average (under 1%), and by 0.17 eV at most.", "Energies are electronic ones, extrapolated to no smearing, with no zero-point, thermal or entropy terms and no spin–orbit coupling. They hold for this slab and coverage, and the slab's size wasn't varied for this case."], "doubts": ["Some of these results are doubtful; see the notes after them."], "reacting_bonds": {"site_and_mechanism": "at the grafted In, with the molecule's hydrogen going straight to the Cl", "bonds_to_form": ["H184–Cl182", "In180–O183"], "bonds_to_break": ["O183–H184"], "bonds_free_to_break_or_stay": ["In180–Cl182"]}, "outcome": "One saddle was found on the path. The path's largest rise is from the adsorbed complex to the products apart.", "values": [{"quantity": "barrier", "definition": "The energy of the saddle less that of the adsorbed complex. The path itself starts 0.15 eV above the latter, and no barrier between those two was calculated.", "eV": {"r²SCAN+rVV10": 1.15, "HSE06-D3(BJ)": 1.14, "rev-vdW-DF2": 1.06, "RPBE": 1.11, "ωB97M-V": 1.19}, "agreement": "The slab's 4 methods with dispersion span 0.13 eV, or 11% of r²SCAN+rVV10's value.", "zero_point_term_to_add_eV": {"r²SCAN+rVV10": -0.13}}, {"quantity": "saddle's energy from the gas", "definition": "The energy of the saddle less that of the reactants apart. It's negative where the saddle lies below the gas's level.", "eV": {"r²SCAN+rVV10": 0.14, "HSE06-D3(BJ)": 0.23, "rev-vdW-DF2": 0.22, "RPBE": 0.69, "ωB97M-V": 0.29}, "agreement": "The slab's 4 methods with dispersion agree on the sign, and span 0.15 eV, or 107% of r²SCAN+rVV10's value. RPBE, without dispersion, has the same sign as r²SCAN+rVV10.", "zero_point_term_to_add_eV": {"r²SCAN+rVV10": -0.06}}, {"quantity": "reverse barrier", "definition": "The energy of the saddle less that of the path's end.", "eV": {"r²SCAN+rVV10": 0.01, "HSE06-D3(BJ)": 0.03, "rev-vdW-DF2": 0.04, "RPBE": 0.08, "ωB97M-V": 0.04}, "agreement": "The slab's 4 methods with dispersion span 0.03 eV.", "zero_point_term_to_add_eV": {"r²SCAN+rVV10": -0.04}}, {"quantity": "largest rise, with further reactions", "definition": "Each method's own largest rise from one state to a later one, between the reactants and the products, among the states that it calculated. In r²SCAN+rVV10 it's from the adsorbed complex to the products apart. It isn't that of the equation as written, since other bonds have changed too (in the surface after the step, H167–O183 formed).", "eV": {"r²SCAN+rVV10": 1.59, "HSE06-D3(BJ)": 1.56, "rev-vdW-DF2": 1.38, "RPBE": 1.11, "ωB97M-V": 1.59}, "agreement": "The slab's 4 methods with dispersion span 0.21 eV, or 13% of r²SCAN+rVV10's value.", "zero_point_term_to_add_eV": {"r²SCAN+rVV10": -0.15}}, {"quantity": "adsorption energy", "definition": "The energy of the adsorbed complex less that of the reactants apart. It's negative where the gas binds, before it reacts. Only places near the reacting sites were searched.", "eV": {"r²SCAN+rVV10": -1.01, "HSE06-D3(BJ)": -0.91, "rev-vdW-DF2": -0.84, "RPBE": -0.42, "ωB97M-V": -0.9}, "agreement": "The slab's 4 methods with dispersion agree on the sign, and span 0.17 eV, or 17% of r²SCAN+rVV10's value. RPBE, without dispersion, has the same sign as r²SCAN+rVV10.", "zero_point_term_to_add_eV": {"r²SCAN+rVV10": 0.07}}, {"quantity": "reaction energy, with further reactions", "definition": "The energy of the products apart less that of the reactants apart. It's negative where the step releases energy. The surface after was relaxed from this path's end, and may not be in its lowest form. It isn't that of the equation as written, since other bonds have changed too (in the surface after the step, H167–O183 formed).", "eV": {"r²SCAN+rVV10": 0.58, "HSE06-D3(BJ)": 0.65, "rev-vdW-DF2": 0.55, "RPBE": 0.59, "ωB97M-V": 0.69}, "agreement": "The slab's 4 methods with dispersion agree on the sign, and span 0.14 eV, or 24% of r²SCAN+rVV10's value. RPBE, without dispersion, has the same sign as r²SCAN+rVV10.", "zero_point_term_to_add_eV": {"r²SCAN+rVV10": -0.08}}, {"quantity": "reaction energy to the lowest product found", "definition": "The same equation's energy, to the lowest product of a separate search over sites and conformers, which a learned potential proposed and DFT relaxed. No path to that product was calculated. This case's series take this value. Its route or site, before it relaxed: at the grafted In, with the molecule's proton passed on by an OH bonded to two Sn. In it O160 is bonded to H184, Sn145 and Sn150; In180 is bonded to O183, O161, O173 and Cl181; O183 is bonded to H185 and In180; H184 is bonded to O160.", "eV": {"r²SCAN+rVV10": 0.5, "HSE06-D3(BJ)": 0.57, "rev-vdW-DF2": 0.46, "RPBE": 0.52, "ωB97M-V": 0.6}, "agreement": "The slab's 4 methods with dispersion agree on the sign, and span 0.14 eV, or 28% of r²SCAN+rVV10's value. RPBE, without dispersion, has the same sign as r²SCAN+rVV10."}, {"quantity": "reaction energy before anything leaves", "definition": "The energy of the path's end less that of the reactants apart.", "eV": {"r²SCAN+rVV10": 0.13, "HSE06-D3(BJ)": 0.2, "rev-vdW-DF2": 0.19, "RPBE": 0.61, "ωB97M-V": 0.25}, "agreement": "The slab's 4 methods with dispersion agree on the sign, and span 0.12 eV, or 92% of r²SCAN+rVV10's value. RPBE, without dispersion, has the same sign as r²SCAN+rVV10.", "zero_point_term_to_add_eV": {"r²SCAN+rVV10": -0.02}}, {"quantity": "desorption energy of what leaves, with further reactions", "definition": "The energy of the products apart less that of the path's end. It includes the surface's relaxation afterwards, and no barrier to it was searched for. It isn't that of the equation as written, since other bonds have changed too (in the surface after the step, H167–O183 formed).", "eV": {"r²SCAN+rVV10": 0.45, "HSE06-D3(BJ)": 0.45, "rev-vdW-DF2": 0.36, "RPBE": -0.02, "ωB97M-V": 0.45}, "agreement": "The slab's 4 methods with dispersion agree on the sign, and span 0.09 eV, or 20% of r²SCAN+rVV10's value.", "zero_point_term_to_add_eV": {"r²SCAN+rVV10": -0.06}}], "rate_constants": {"about": "log₁₀ of rates in s⁻¹ over one saddle at one site, by harmonic transition-state theory. Each takes its method's energies, and r²SCAN+rVV10's quantum vibrations of the atoms that the zero-point terms cover, with those under 50 cm⁻¹ raised to that. The spread is that of the methods with dispersion. It isn't the whole error, since tunnelling, other paths, anharmonic motion and the other atoms' entropy are left out. None is given where a barrier is too low for the theory, or from a molecule that the method binds by under 3kT. They haven't been checked against measurements, and aren't rates of growth or etching.", "tables": [{"of": "From the gas over the saddle. It's for a free site and an ideal gas at 1 Torr, and holds while adsorbed molecules mostly desorb again. None is given where they would mostly fill the site. The products lie above this saddle, so the whole step can be far slower.", "rates": [{"celsius": 100, "log10_per_second": {"r²SCAN+rVV10": null, "HSE06-D3(BJ)": null, "rev-vdW-DF2": 0.0, "RPBE": -6.3, "ωB97M-V": null}}, {"celsius": 200, "log10_per_second": {"r²SCAN+rVV10": 1.2, "HSE06-D3(BJ)": 0.2, "rev-vdW-DF2": 0.3, "RPBE": -4.6, "ωB97M-V": -0.4}, "spread_in_decades": 1.6}, {"celsius": 300, "log10_per_second": {"r²SCAN+rVV10": 1.3, "HSE06-D3(BJ)": 0.5, "rev-vdW-DF2": 0.6, "RPBE": -3.5, "ωB97M-V": 0.0}, "spread_in_decades": 1.3}, {"celsius": 400, "log10_per_second": {"r²SCAN+rVV10": 1.4, "HSE06-D3(BJ)": 0.7, "rev-vdW-DF2": 0.8, "RPBE": -2.7, "ωB97M-V": 0.3}, "spread_in_decades": 1.1}]}, {"of": "From the adsorbed complex over the saddle. The molecule can desorb instead, so this doesn't rank gases by how readily they react. The products lie above this saddle, so the whole step can be far slower.", "rates": [{"celsius": 100, "log10_per_second": {"r²SCAN+rVV10": -1.1, "HSE06-D3(BJ)": -1.0, "rev-vdW-DF2": 0.2, "RPBE": -0.4, "ωB97M-V": -1.6}, "spread_in_decades": 1.8}, {"celsius": 200, "log10_per_second": {"r²SCAN+rVV10": 1.9, "HSE06-D3(BJ)": 2.0, "rev-vdW-DF2": 2.9, "RPBE": 2.4, "ωB97M-V": 1.4}, "spread_in_decades": 1.5}, {"celsius": 300, "log10_per_second": {"r²SCAN+rVV10": 3.8, "HSE06-D3(BJ)": 3.9, "rev-vdW-DF2": 4.6, "RPBE": 4.2, "ωB97M-V": 3.4}, "spread_in_decades": 1.2}, {"celsius": 400, "log10_per_second": {"r²SCAN+rVV10": 5.1, "HSE06-D3(BJ)": 5.2, "rev-vdW-DF2": 5.8, "RPBE": 5.5, "ωB97M-V": 4.8}, "spread_in_decades": 1.0}]}]}, "states": {"about": "All of these are r²SCAN+rVV10's, unless a key names another method. An atom's number is its place in the cell, and a bonded neighbour is any atom within about 1.3 times the sum of the covalent radii, which at a saddle can be a mere contact. Energies count from the surface before the step, with any arriving gas far away. An imaginary wavenumber is from DFT's curvature along a direction that the optimiser's model gave, so its size is a lower limit. Stiff vibrations are the harmonic ones above 1300 cm⁻¹, of the atoms around the reacting bonds alone. A slab's gap and edges are those of the whole thin slab at its k-points, surface states and underside included, so they aren't the material's own. Where a molecule has no bound empty level, its LUMO is a state of its box. The dipole is the whole cell's, and is positive where its positive end is on top.", "in_order": [{"state": "the surface before the step", "is": "a minimum", "lengths_Å": {"In180–Cl182": 2.33}, "stiff_vibrations_per_cm": [3321, 3443], "bonded_neighbours_Å": {"In180": "O161 2.09, O173 2.13, Cl181 2.32, Cl182 2.33", "Cl182": "In180 2.33"}, "bader_charges_e": {"In180": 1.78, "Cl182": -0.58}, "gap_eV": {"r²SCAN+rVV10": 2.27, "HSE06-D3(BJ)": 3.2}, "band_edges_from_the_vacuum_eV": {"r²SCAN+rVV10": {"highest_filled": -7.99, "lowest_empty": -5.72}, "HSE06-D3(BJ)": {"highest_filled": -8.72, "lowest_empty": -5.52}}, "dipole_e_Å": -0.38}, {"state": "the arriving gas", "is": "a molecule of H₂O", "lengths_Å": {"O183–H184": 0.96}, "stiff_vibrations_per_cm": [1642, 3811, 3913], "bonded_neighbours_Å": {"O183": "H184 0.96, H185 0.96", "H184": "O183 0.96"}, "bader_charges_e": {"O183": -1.13, "H184": 0.57}, "homo_lumo_gap_eV": {"r²SCAN+rVV10": 7.22, "HSE06-D3(BJ)": 7.97}}, {"state": "the adsorbed complex", "is": "a minimum off the path, the lowest that was found with the gas whole, which may lie at another site", "energy_eV": -1.01, "lengths_Å": {"O183–H184": 1.06, "O183–In180": 2.17, "H184–O171": 1.41}, "stiff_vibrations_per_cm": [1686, 2112, 3126, 3776, 3779], "bonded_neighbours_Å": {"O171": "H178 0.97, Sn142 2.02", "In180": "O161 2.10, O183 2.17, O173 2.23, Cl182 2.34, Cl181 2.45", "O183": "H185 0.97, H184 1.06, In180 2.17", "H184": "O183 1.06"}, "bader_charges_e": {"O171": -1.25, "In180": 1.87, "O183": -1.23, "H184": 0.66, "sum over the atoms from the gas": 0.04}, "gap_eV": {"r²SCAN+rVV10": 2.26, "HSE06-D3(BJ)": 3.18}, "dipole_e_Å": -0.24}, {"state": "the path's start", "is": "a minimum", "energy_eV": -0.87, "lengths_Å": {"H184–Cl182": 2.77, "In180–O183": 2.18, "O183–H184": 0.97, "In180–Cl182": 2.45}}, {"state": "the saddle", "is": "a saddle", "energy_eV": 0.14, "lengths_Å": {"H184–Cl182": 1.43, "In180–O183": 2.03, "O183–H184": 1.38, "In180–Cl182": 3.46}, "angles_deg": {"O183–H184–Cl182": 160, "In180–Cl182–H184": 46, "H184–O183–In180": 101, "Cl182–In180–O183": 53}, "imaginary_wavenumber_per_cm": 143, "stiff_vibrations_per_cm": [1335, 2914, 3366, 3474], "bonded_neighbours_Å": {"In180": "O183 2.03, O161 2.08, O173 2.12, Cl181 2.30", "Cl182": "H184 1.43", "O183": "H185 1.01, In180 2.03", "H184": "Cl182 1.43"}, "bader_charges_e": {"In180": 1.87, "Cl182": -0.57, "O183": -1.26, "H184": 0.5}, "gap_eV": {"r²SCAN+rVV10": 2.25, "HSE06-D3(BJ)": 3.2}, "dipole_e_Å": -0.44}, {"state": "the path's end", "is": "a minimum", "energy_eV": 0.13, "lengths_Å": {"H184–Cl182": 1.35, "In180–O183": 2.03, "O183–H184": 1.59, "In180–Cl182": 3.61}, "stiff_vibrations_per_cm": [2027, 2936, 3078, 3470], "bonded_neighbours_Å": {"In180": "O183 2.03, O161 2.09, O173 2.11, Cl181 2.31", "Cl182": "H184 1.35", "O183": "H185 1.00, In180 2.03", "H184": "Cl182 1.35"}, "bader_charges_e": {"In180": 1.86, "Cl182": -0.48, "O183": -1.26, "H184": 0.44}, "gap_eV": {"r²SCAN+rVV10": 2.24, "HSE06-D3(BJ)": 3.33}, "dipole_e_Å": -0.35}, {"state": "the surface after the step", "is": "a minimum", "lengths_Å": {"In180–O183": 2.07}, "stiff_vibrations_per_cm": [1636, 2013, 2555, 3335], "bonded_neighbours_Å": {"In180": "O161 2.07, O183 2.07, O173 2.09, Cl181 2.31", "O183": "H167 1.03, H185 1.07, In180 2.07"}, "bader_charges_e": {"In180": 1.86, "O183": -1.26}, "gap_eV": {"r²SCAN+rVV10": 2.26, "HSE06-D3(BJ)": 3.36}, "band_edges_from_the_vacuum_eV": {"r²SCAN+rVV10": {"highest_filled": -7.57, "lowest_empty": -5.31}, "HSE06-D3(BJ)": {"highest_filled": -8.46, "lowest_empty": -5.09}}, "dipole_e_Å": -0.08, "other_bonds_since_the_reactants": "H167–O183 formed, and O160–H167 parted"}, {"state": "the leaving gas", "is": "a molecule of HCl", "lengths_Å": {"H184–Cl182": 1.28}, "stiff_vibrations_per_cm": [2973], "bonded_neighbours_Å": {"Cl182": "H184 1.28", "H184": "Cl182 1.28"}, "bader_charges_e": {"Cl182": -0.29, "H184": 0.29}, "homo_lumo_gap_eV": {"r²SCAN+rVV10": 7.78, "HSE06-D3(BJ)": 8.29}}]}, "structures": {"about": "Positions in Å of the reacting groups and the atoms that hold them, with the vacuum along +z. The slab is periodic in its plane, so two bonded atoms may be printed a cell apart. The minima and saddles are r²SCAN+rVV10's.", "the path's start": "O161 4.03 10.95 19.73; O173 5.53 8.55 20.57; In180 4.62 10.31 21.64; Cl181 3.17 9.04 22.94; Cl182 4.39 12.64 22.37; O183 6.66 10.42 22.40; H184 6.76 11.28 22.83; H185 7.39 10.37 21.69", "the saddle": "O161 4.02 10.98 19.77; O173 5.60 8.33 20.58; In180 4.81 10.07 21.47; Cl181 3.21 9.45 23.01; Cl182 4.79 13.36 22.55; O183 6.43 11.25 21.84; H184 5.82 12.40 22.29; H185 7.31 10.88 21.52", "the path's end": "O161 4.02 10.98 19.77; O173 5.62 8.32 20.57; In180 4.87 10.09 21.46; Cl181 3.29 9.50 23.03; Cl182 4.77 13.48 22.69; O183 6.46 11.32 21.79; H184 5.75 12.60 22.40; H185 7.32 10.88 21.51"}, "notes_on_the_results": {"doubts": ["By the surface after the step, H167–O183 formed, and O160–H167 parted too. The equation doesn't show that, and the energies include it."]}, "run_times": ["search for the lowest product with the learned potential PET-MAD and D3(BJ), 2 runs (184 to 185 atoms): 731 to 748 s each on 16 vCPUs (AMD EPYC).", "first guesses at the step's saddles with the learned potential PET-MAD and D3(BJ), 2 runs (184 to 185 atoms): 576 to 802 s each on 16 vCPUs (AMD EPYC, Intel Xeon).", "relaxations with a learned potential, and not DFT, 3 runs (182 to 185 atoms): 46 to 87 s each on one shared H100.", "checks of the proposed structures with the learned potential PET-MAD and D3(BJ), 3 runs (184 to 185 atoms): 71 to 396 s each on 8 vCPUs (AMD EPYC, Intel Xeon).", "r²SCAN+rVV10 relaxation in our DFT code, with the learned potential PET-MAD choosing the steps, 16 runs (180 to 185 atoms): 63 to 284 s each on 16 vCPUs (AMD EPYC, Intel Xeon).", "r²SCAN+rVV10 single point in our DFT code, with a search for lower electronic states, 19 runs (180 to 185 atoms): 91 to 291 s each on 16 vCPUs (AMD EPYC, Intel Xeon, Intel Xeon 6975P-C).", "r²SCAN+rVV10 relaxation of a molecule in our DFT code, with the learned potential PET-MAD choosing the steps, 3 runs (2 to 4 atoms): 9 to 45 s each on 8 vCPUs (AMD EPYC, Intel Xeon).", "r²SCAN+rVV10 single point of a molecule in our DFT code, with a search for lower electronic states, 3 runs (2 to 4 atoms): 13 to 51 s each on 8 vCPUs (AMD EPYC, Intel Xeon).", "relaxations with the learned potential PET-MAD and D3(BJ), 2 runs (182 to 183 atoms): 163 to 222 s each on 16 vCPUs (Intel Xeon).", "search for the step's paths with the learned potential PET-MAD and D3(BJ) (185 atoms): 11,326 s on 16 vCPUs (AMD EPYC).", "searches for saddles and their ends with a learned potential, and not DFT, 3 runs (185 atoms): 37 to 479 s each on one shared H100.", "turning groups about their bonds, with no energies: 3 s on 4 vCPUs (AMD EPYC).", "r²SCAN+rVV10 search for saddles and their ends in our DFT code, with the learned potential PET-MAD choosing the steps (185 atoms): 3,854 s on 16 vCPUs (Intel Xeon).", "rev-vdW-DF2 single point in our DFT code, with a search for lower electronic states, 2 runs (182 to 183 atoms): 133 to 170 s each on 16 vCPUs (AMD EPYC 9755, Intel Xeon).", "RPBE single point in our DFT code, with a search for lower electronic states, 2 runs (182 to 183 atoms): 48 to 52 s each on 16 vCPUs (AMD EPYC).", "HSE06-D3(BJ) single point in our DFT code, with a search for lower electronic states, 2 runs (182 to 183 atoms): 20 s each on one H100.", "ωB97M-V single point in our DFT code, with a search for lower electronic states, 2 runs (182 to 183 atoms): 36 to 41 s each on one H100.", "rev-vdW-DF2 single point of a molecule in our DFT code, with a search for lower electronic states, 2 runs (2 to 3 atoms): 11 to 13 s each on 8 vCPUs (AMD EPYC).", "RPBE single point of a molecule in our DFT code, with a search for lower electronic states, 2 runs (2 to 3 atoms): 4 to 6 s each on 8 vCPUs (AMD EPYC).", "HSE06-D3(BJ) single point of a molecule in our DFT code, with a search for lower electronic states, 2 runs (2 to 3 atoms): 12 s each on 8 vCPUs (AMD EPYC).", "ωB97M-V single point of a molecule in our DFT code, with a search for lower electronic states, 2 runs (2 to 3 atoms): 28 to 34 s each on 8 vCPUs (AMD EPYC).", "rev-vdW-DF2 single points on 4 structures in our DFT code, with a search for lower electronic states (185 atoms): 382 s on 16 vCPUs (Intel Xeon 6975P-C).", "RPBE single points on 4 structures in our DFT code, with a search for lower electronic states (185 atoms): 235 s on 16 vCPUs (AMD EPYC).", "HSE06-D3(BJ) single points on 4 structures in our DFT code, with a search for lower electronic states (185 atoms): 102 s on one H100.", "ωB97M-V single points on 4 structures in our DFT code, with a search for lower electronic states (185 atoms): 136 s on one H100.", "r²SCAN+rVV10 force constants by finite differences in our DFT code, 5 runs (182 to 185 atoms): 726 to 1,572 s each on 16 vCPUs (AMD EPYC 9755, Intel Xeon).", "r²SCAN+rVV10 force constants by finite differences in our DFT code, 2 runs (2 to 3 atoms): 25 to 35 s each on 8 vCPUs (AMD EPYC)."]}